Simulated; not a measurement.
{"formula": "CoNi3Pt4", "space_group": "I4/mmm", "property": "magnetic ground state among collinear orders", "method": {"name": "r²SCAN", "program": "dft", "known_error": "On metals of V to Ni other than oxides and halides in our tests, it told rightly whether a magnet has a net moment or is an antiferromagnet in 82 of 96, made strong magnets' net moments 14% too large on average, and gave moments to 13 of 22 that have no magnetic order. Its competing phases and elements may have used any of our builds. Put on one zero, their energies agreed within 0.13 meV per atom in nine of ten, but about one magnetic run in fifty ended in another state."}, "notes": ["The moments are spins alone, and a site's is that within a sphere whose radius is about 0.4 of its atom's shortest bond.", "A label such as Ni1 counts that element's sites, in the structure's order.", "The values with spin–orbit coupling rest on a further run, with no atom moved and the spins started along c. All the others leave it out.", "Moments that are too large can reverse the polarisation's sign, as they do in iron.", "r²SCAN puts the magnetic metals Cr, Fe and Co too low in energy beside many of their compounds, so one that has been made can seem unstable, most of all where that element is among its competing phases.", "In our tests r²SCAN made most magnetic metals' net moments too large, a few by over half. A weak moment can be several times too large, and even a large one may not be real."], "caution": "Some of these results are doubtful; see the notes after them.", "values": {"magnetic_order": "ferromagnetic", "kind_of_order_is_decided_in_this_method": true, "net_moment_μB_per_formula_unit": 6.51, "magnetisation_T": 0.72, "site_moments_μB": {"Co": 2.24, "Ni1": 1.0, "Ni2": 1.01, "Pt": 0.4}, "spin_polarisation_at_fermi_level_percent": -63, "with_spin_orbit": {"sizes_of_spin_moments_μB": {"Co": 2.22, "Ni": 0.97, "Pt": 0.38}, "net_spin_moment_μB_per_formula_unit": 6.32}, "without_it_on_the_same_k_points": {"sizes_of_spin_moments_μB": {"Co": 2.23, "Ni": 1.01, "Pt": 0.39}, "net_spin_moment_μB_per_formula_unit": 6.48}, "list_of_orders": [{"order": "parallel spins", "energy_meV_per_magnetic_atom": 0}, {"order": "spins opposed in none of the Co–Ni1 pairs at 2.71 Å, all of the Ni2–Ni2 pairs at 2.71 Å and none of the Ni1–Ni2 pairs at 3.59 Å", "energy_meV_per_magnetic_atom": 26}, {"order": "spins opposed in all of the Co–Ni1 pairs at 2.71 Å, all of the Ni2–Ni2 pairs at 2.71 Å and all of the Ni1–Ni2 pairs at 3.59 Å", "energy_meV_per_magnetic_atom": 46}]}, "structure": {"cell": {"a": 3.826, "c": 14.44}, "sites": [["Co", "2a", 0, 0, 0], ["Ni", "2b", 0, 0, 0.5], ["Ni", "4e", 0, 0, 0.2512], ["Pt", "8g", 0, 0.5, 0.1253]], "relaxed_in": "r²SCAN", "starting_structure": "a calculated one from the Alexandria database"}, "ground_state": {"method": "r²SCAN", "program": "dft", "energy_above_hull_meV_per_atom": 2}, "notes_on_the_results": {"notes": ["By their coarse meshes of k-points, the list's energies can be several meV off.", "The polarisation is averaged over about 0.1 eV, and is negative since it favours the minority spin.", "This is the lowest state found from 15 collinear starts. The list's distances and energies, per Co or Ni atom, are from rougher runs with fewer k-points, on the structure relaxed from parallel spins. With the two compared states relaxed and with the full k-points, the best other state lies 24 meV per Co or Ni atom higher. The list leaves out further states, from +56 up."]}}